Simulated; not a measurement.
{"material": "amorphous Sb₂₃Ge₇Se₄₆Te₂₄", "nominal_atomic_percent": {"Ge": 7.0, "Sb": 23.0, "Se": 46.0, "Te": 24.0}, "how_its_cells_were_made": "A learned potential (a NEP) cooled 6 melts of about 100 atoms (starting temperature 1200 K) at 0.7 K/ps, under 0.3 GPa, and another, PET-MAD, annealed them. VASP, in r²SCAN+rVV10 without spin, then relaxed each glass's atoms and volume at 0 K. The melts were cooled under a load, which was chosen to bring six trial glasses near their measured densities. So fast a quench leaves more disorder than a real glass has, and the composition may really crystallise or unmix.", "cells": 6, "density": {"method": "The volume that VASP's r²SCAN+rVV10 gave after the learned potential's quench.", "known_error": "It was about 4% under the measured density in 32 chalcogenide glasses and films.", "g_per_cm3": 5.23}, "thermal_conductivity": {"method": "Calculated by the harmonic theory of Allen and Feldman, in r²SCAN+rVV10 without spin, by our plane-wave PAW DFT code. That relaxed each cell's atoms again at its volume, to 0.003 eV/Å, and found its force constants by perturbation theory, at 300 eV and Γ. They were interpolated to 4×4×4 wavevectors, with the long-ranged forces of the Born charges. Those forces are left out in cells 1, 2, 4 and 6, where the filled and empty levels at that k-point, which may be a defect's, lie within 0.5 eV, and the levels there are smeared by 0.05 eV. A mode's diffusivity sums its couplings to the others by the heat flux, and we gave that sum's delta function a Gaussian's standard deviation of 0.3 to 0.33 meV, which is four spacings of the lower half of the modes. The modes have Bose–Einstein statistics, and the structure is frozen at every temperature. Anharmonicity, the long free paths of sound waves, any electrons' heat and a film's interfaces are left out.", "known_error": "It usually reads low, and it failed its check on changes. For about 35 chalcogenide glasses and films at room temperature, it gave a median of about 0.75 of the measured value, and 0.6 to 1.15 for eight in ten. Most bulk selenides read about 0.7, as did Ge₂Sb₂Te₅, the best-measured film, while one laboratory's films and two Te-rich glasses mostly read high. It followed the changes among bulk Ge–Ga–Se glasses, but among like tellurides it did worse than assuming none. Other temperatures are unchecked, and many such glasses soften or crystallise below 600 K.", "numerical_tests": "In tests on about ten chalcogenide cells, another k-point moved the value at 300 K by up to 4%, and the recommended 500 eV by about 1% at most. Leaving out the Born charges' forces lowered it by 2 to 6%. VASP's force constants, with our own sum, gave 7% more in one cell. Twice the atoms moved GeSe₂'s by −1 ± 3%.", "cautions": ["Some of these results are doubtful; see the notes after them."], "at_300_k_w_per_m_k": 0.148, "its_standard_error_over_the_cells": 0.004, "by_cell_at_300_k_w_per_m_k": {"1": 0.131, "2": 0.147, "3": 0.16, "4": 0.149, "5": 0.154, "6": 0.146}, "thermal_diffusivity_at_300_k_mm2_per_s": 0.117, "by_temperature_w_per_m_k": {"100 K": 0.137, "150 K": 0.143, "200 K": 0.146, "250 K": 0.147, "300 K": 0.148, "400 K": 0.149, "500 K": 0.149, "600 K": 0.149}, "notes_on_the_results": {"cautions": ["In cells 3, 5 and 6, some interpolated modes away from Γ are imaginary, and are left out."]}}, "minimum_thermal_conductivity": {"method": "Cahill and Pohl's formula, for comparison, with the speeds of sound from Voigt's averages of VASP's r²SCAN+rVV10 elastic constants. For those a learned potential proposed how the ions follow a strain.", "known_error": "It reads high. For about 35 chalcogenides, the value at 300 K was a median 1.3 times the measured one, and 1.1 to 2.1 for eight in ten. Such cells' Young's moduli average about 14% under the measured ones, so the speeds are probably a little low.", "longitudinal_and_transverse_speeds_km_per_s": [2.22, 1.19], "at_300_k_w_per_m_k": 0.25, "at_high_temperature_w_per_m_k": 0.26}, "thermodynamics": {"method": "Our harmonic sums over the same r²SCAN+rVV10 modes of our DFT code, at constant volume.", "known_error": "They weren't checked against measurements. They leave out anharmonicity, expansion, the glass transition and the configurational entropy.", "heat_capacity_j_per_g_k": {"100 K": 0.193, "150 K": 0.219, "200 K": 0.231, "250 K": 0.237, "300 K": 0.241, "400 K": 0.244, "500 K": 0.246, "600 K": 0.247}, "vibrational_entropy_at_300_k_j_per_k_and_mole_of_atoms": 45.8, "zero_point_energy_mev_per_atom": 21.6}, "vibrations": {"method": "Our sums over the same harmonic r²SCAN+rVV10 modes and Allen–Feldman diffusivities of our DFT code, with the cells pooled. A participation ratio is 1 where all atoms share a mode's energy equally.", "known_error": "They weren't checked against measurements. In four cells of various glasses, VASP's wavenumbers agreed within about 5 cm⁻¹ (root mean square). So small a cell describes the lowest band poorly, and overstates a localised mode's participation ratio.", "columns": ["per cent of the modes", "their mean diffusivity in mm²/s", "per cent of the conductivity at 300 K", "their mean participation ratio at Γ", "per cent of the infrared intensity at Γ, by the Born charges of cells 3 and 5"], "by_wavenumber_per_cm": {"0 to 20": [3.1, 0.476, 13.2, 0.37, 0.6], "20 to 40": [10.7, 0.272, 25.6, 0.47, 2.4], "40 to 60": [13.7, 0.189, 22.7, 0.46, 5.4], "60 to 80": [13.3, 0.137, 15.9, 0.43, 6.4], "80 to 100": [11.4, 0.096, 9.5, 0.38, 7.6], "100 to 120": [7.3, 0.059, 3.7, 0.25, 10.2], "120 to 140": [4.7, 0.039, 1.6, 0.15, 7.5], "140 to 160": [5.6, 0.037, 1.7, 0.13, 11.6], "160 to 180": [7.4, 0.037, 2.2, 0.16, 14.4], "180 to 200": [7.1, 0.037, 2.2, 0.17, 11.0], "200 to 220": [7.2, 0.024, 1.4, 0.12, 7.1], "220 to 240": [2.1, 0.007, 0.1, 0.05, 3.0], "240 to 260": [2.0, 0.005, 0.1, 0.04, 3.8], "260 to 280": [2.4, 0.005, 0.1, 0.04, 5.3], "280 to 300": [1.8, 0.003, 0.0, 0.03, 3.2], "300 to 320": [0.2, 0.0, 0.0, 0.03, 0.5]}}, "run_times": ["r²SCAN+rVV10 relaxation, perturbation theory and Allen–Feldman sums in our DFT code, 4 runs (96 to 104 atoms): 933 to 3,145 s each on 16 vCPUs (AMD EPYC).", "r²SCAN+rVV10 relaxation, perturbation theory with a field and Allen–Feldman sums in our DFT code, 2 runs (96 atoms): 1,052 to 1,156 s each on 16 vCPUs (AMD EPYC)."]}